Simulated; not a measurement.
{"subject": "Segregation of S to the coincidence interface of Cu(111) with Ta-terminated WC-type TaN(0001)", "series": ["Guests at the coincidence interface of Cu(111) with Ta-terminated WC-type TaN(0001), in which the guest changes", "S at the interfaces of Cu (fcc), in which the other material or the faces that meet changes"], "method": "Plane-wave PAW r²SCAN, at a cutoff of 510 eV, with no spin–orbit coupling, zero-point energy or entropy. The periodic cell has 147 sites and one guest for every 0.66 nm² of the interface, 8.8 Å from its images. Its size is fixed, and its second interface, whose atoms are held, is 14.7 Å away across the Cu. The learned potential PET-MAD proposed forms at the interface from 48 starts. r²SCAN relaxed 6 of those forms, mostly the likeliest to be lowest. The perfect crystal, in a cell of 108 sites, was searched likewise. The starts had the guest both on sites and in holes, and an atom that it replaces goes to the perfect crystal. A guest beside a vacancy wasn't tried, and a large one may lie lower there. Nor was it tried on the sites of the TaN or inside that, where it may lie lower. Relaxations ran to 0.015 eV/Å, looser than the program's default, on 6 k-points with a Gaussian smearing of 0.25 eV. Each energy is a single point on 33 k-points, at a smearing of 0.15 eV, with a search for lower electronic states, extrapolated to no smearing. In those the program solves a few k-points and interpolates to the rest, which isn't its default, and the search's trials take a coarser mesh. The other cells' meshes are about as dense. The other methods are such single points on r²SCAN's lowest structures, scaled to their own volume of Cu: PBEsol (480 eV, lengths × 0.9964) and RPBE (480 eV, lengths × 1.0269). Neighbours are an element's atoms up to 1.25 times as far as its nearest. A segregation energy is a form's energy less that of the guest's lowest form in the perfect crystal, so a negative one means that the interface binds it. Whether the guest would dissolve or precipitate isn't tested.", "known_errors": "In our tests on 6 cases at interfaces, twice the area moved the lowest segregation energy by 0.04 eV on average (8% of the mean size, and at most 0.11 eV), and the change in the work of separation by 0.07 eV on average (8% of the mean size, and at most 0.18 eV). Harder searches on other potentials found a form over 0.05 eV lower, in the bulk or at the interface, in none of 20 random cases, and on the faces in 4 of 20. None of those tests had a compound wire or SiO2. ", "lab_check": "Too few measurements could be compared to pass or fail our segregation energies at interfaces. Against the only one, a loosely measured enthalpy at Al's interface with Al₂O₃, r²SCAN bound the guest too weakly, by 57% of the measured size.", "clean_interface": {"method": "r²SCAN", "surface_cells_of_wire_and_partner": [4, 3], "angle_between_their_shortest_lattice_vectors_deg": 30.0, "wire_strain_percent": 0, "partner_principal_strains_percent": [-0.6, -0.6], "wire_thickness_A": 14.7, "partner_thickness_A": 11.0, "wire_atoms_in_a_full_layer": 12, "wire_atoms_added_at_the_interface": 0, "wires_outer_layers": [{"atoms": 12, "spacing_from_the_partners_first_layer_A": 2.31}], "pairs_across_the_interface": {"Cu-N": {"shortest_A": 3.84}, "Cu-Ta": {"shortest_A": 2.54, "within_3.62_A": {"pairs_per_nm2": 54.2, "mean_A": 2.9}}}, "work_of_separation_J_m2": 3.86, "work_of_parting_one_layer_within_the_wire_J_m2": 3.1, "found_by": "learned potentials' searches over translations and the number of the wire's atoms, with the lowest forms relaxed in r²SCAN. The orientation and termination were chosen, and the interface was kept sharp."}, "in_the_perfect_crystal": [{"form": "in place of Cu", "r²SCAN": {"site_without_the_guest": {"neighbours": "12 Cu at a mean 2.53 Å", "Voronoi_volume_A3": 11.4}, "guest_to_neighbours_A": {"Cu": [2.55, 2.55, 2.56, 2.56, 2.56, 2.56, 2.57, 2.57, 2.57, 2.57, 2.57, 2.57]}, "guest_Voronoi_volume_A3": 11.9, "largest_move_of_the_host_A": 0.04, "guest_Bader_charge_e": -0.75}}, {"form": "interstitial", "r²SCAN": {"nearest_site_of_the_clean_cell_A": 1.49, "guest_to_neighbours_A": {"Cu": [2.08, 2.13, 2.13, 2.14, 2.14, 2.23]}, "guest_Voronoi_volume_A3": 9.6, "largest_move_of_the_host_A": 0.59, "guest_Bader_charge_e": -0.79, "above_the_lowest_eV": 1.96}}], "at_the_interface": [{"form": "in place of Cu, 0.6 Å from the plane (the roomiest site)", "such_places_per_nm2": 13.55, "r²SCAN": {"site_without_the_guest": {"neighbours": "9 Cu at a mean 2.54 Å and 3 Ta at a mean 2.93 Å", "Voronoi_volume_A3": 12.6}, "guest_off_that_site_A": 0.69, "guest_to_neighbours_A": {"Cu": [2.16, 2.42, 2.51], "Ta": [2.35, 2.58, 2.58]}, "guest_Voronoi_volume_A3": 13.4, "largest_move_of_the_host_A": 0.19, "guest_Bader_charge_e": -1.03, "segregation_energy_eV": -1.02}}, {"form": "in place of Cu, 1.1 Å from the plane", "such_places_per_nm2": 4.52, "r²SCAN": {"site_without_the_guest": {"neighbours": "9 Cu at a mean 2.54 Å and 3 Ta at a mean 2.82 Å", "Voronoi_volume_A3": 12.3}, "guest_off_that_site_A": 0.35, "guest_to_neighbours_A": {"Cu": [2.35, 2.35, 2.36, 2.77, 2.77, 2.78], "Ta": [2.55, 2.56, 2.56]}, "guest_Voronoi_volume_A3": 12.6, "largest_move_of_the_host_A": 0.09, "guest_Bader_charge_e": -1.08, "segregation_energy_eV": -0.77}}, {"form": "interstitial, 0.7 Å from the plane", "such_places_per_nm2": 4.52, "r²SCAN": {"nearest_site_of_the_clean_cell_A": 1.27, "guest_to_neighbours_A": {"Cu": [2.21, 2.31, 2.33, 2.39, 2.47, 2.53], "Ta": [2.43, 2.6, 2.71]}, "guest_Voronoi_volume_A3": 11.4, "largest_move_of_the_host_A": 1.1, "guest_Bader_charge_e": -1.06, "segregation_energy_eV": -0.36}}, {"form": "near a site of Cu, whose atom it has pushed into a hole, 0.6 Å from the plane", "such_places_per_nm2": 13.55, "r²SCAN": {"site_without_the_guest": {"neighbours": "9 Cu at a mean 2.54 Å and 3 Ta at a mean 2.93 Å", "Voronoi_volume_A3": 12.6}, "guest_off_that_site_A": 0.82, "guest_to_neighbours_A": {"Cu": [2.28, 2.3, 2.31, 2.5, 2.68, 2.73], "Ta": [2.42, 2.47, 2.6]}, "guest_Voronoi_volume_A3": 12.0, "largest_move_of_the_host_but_for_the_pushed_atom_A": 0.9, "guest_Bader_charge_e": -1.06, "segregation_energy_eV": -0.16}}, {"form": "in place of Cu, 3.2 Å from the plane", "such_places_per_nm2": 13.55, "r²SCAN": {"site_without_the_guest": {"neighbours": "12 Cu at a mean 2.53 Å", "Voronoi_volume_A3": 11.5}, "guest_off_that_site_A": 0.32, "guest_to_neighbours_A": {"Cu": [2.36, 2.43, 2.46, 2.48, 2.48, 2.51, 2.58, 2.65, 2.69, 2.73, 2.82, 2.84]}, "guest_Voronoi_volume_A3": 12.0, "largest_move_of_the_host_A": 0.18, "guest_Bader_charge_e": -0.76, "segregation_energy_eV": -0.14}}, {"form": "in place of Cu, 3.2 Å from the plane (the tightest site)", "such_places_per_nm2": 4.52, "r²SCAN": {"site_without_the_guest": {"neighbours": "12 Cu at a mean 2.53 Å", "Voronoi_volume_A3": 11.5}, "guest_to_neighbours_A": {"Cu": [2.48, 2.49, 2.5, 2.57, 2.57, 2.57, 2.57, 2.58, 2.59, 2.61, 2.61, 2.63]}, "guest_Voronoi_volume_A3": 11.9, "largest_move_of_the_host_A": 0.06, "guest_Bader_charge_e": -0.75, "segregation_energy_eV": 0.05}}], "lowest_form": {"segregation_energy_eV": {"r²SCAN": -1.02, "PBEsol": -0.9, "RPBE": -1.08}, "agreement": "The methods agree on the sign. In r²SCAN, PBEsol and RPBE the interface binds the guest. They span 0.18 eV, or 17% of the largest."}, "cohesion": {"method": "The cell is parted between its two materials by 13 Å of vacuum, with a dipole correction, and relaxed. The change in the work of separation is the guest's energy on the faces less that in its lowest form at the interface (Rice and Wang's measure), so a positive one strengthens it and a negative one embrittles it. This is ideal brittle parting, with no plasticity, and it matters only as far as the guest gathers there. r²SCAN relaxed 6 of the potential's forms on the faces. The two materials stay joined at the cell's second interface.", "lab_check": "This sort missed its lab check, of the sign of a guest's effect on adhesion. With the guest in the lowest form that counted on either face, r²SCAN (in some cases r²SCAN+rVV10) had the right sign in 12 of 13 cases where it lowers a measured adhesion, and in 6 of 11 where it raises one (3 of 11 before we found values on oxides' faces unsound, and stopped counting them). With the guest kept on the wire's face those were 9 of 13 and 9 of 11. Most of the measurements are loose, and a bare face can be far more reactive than a real one.", "doubts": ["Some of these results are doubtful; see the notes after them."], "with_the_guest_on_the_face_of_the_wire": {"form": "added, 1.7 Å beyond the outermost plane of the face of Cu", "r²SCAN": {"guest_to_neighbours_A": {"Cu": [2.21, 2.21, 2.21]}, "largest_move_of_the_host_A": 0.12, "guest_Bader_charge_e": -0.64, "change_in_work_function_eV": 0.31, "segregation_energy_eV": -2.22}, "change_in_work_of_separation_eV_per_guest": {"r²SCAN": -1.2, "PBEsol": -1.07, "RPBE": -0.92}, "at_this_coverage": {"r²SCAN": {"J_m2": -0.29, "percent_of_the_clean_work": -7.5}}, "agreement": "The methods agree on the sign. In r²SCAN, PBEsol and RPBE it lowers the work of this parting, which isn't the easiest. They span 0.28 eV, or 23% of the largest."}, "with_the_guest_on_the_face_of_the_other_material": {"form": "added, 1.8 Å beyond the outermost plane of the face of TaN", "r²SCAN": {"guest_to_neighbours_A": {"Ta": [2.46, 2.46, 2.47], "N": [3.2]}, "largest_move_of_the_host_A": 0.06, "guest_Bader_charge_e": -1.04, "change_in_work_function_eV": 0.0, "segregation_energy_eV": -4.69}, "change_in_work_of_separation_eV_per_guest": {"r²SCAN": -3.67, "PBEsol": -3.46}, "at_this_coverage": {"r²SCAN": {"J_m2": -0.89, "percent_of_the_clean_work": -22.9}}}, "notes_on_the_results": {"doubts": ["In r²SCAN, on the faces, the cell without the guest is magnetic, which may be an artefact.", "The clean Cu parts more easily within itself, so this isn't where the joint would break, and its own atoms may also gain by staying on the other face."]}}, "structure": {"about": "The lowest form at the interface, relaxed in r²SCAN, in Å, from the guest outwards. The interface is normal to z.", "cell": [[7.585, 4.379, 0.0], [-7.585, 4.379, 0.0], [0.0, 0.0, 25.724]], "atoms": "S 0.00 0.00 0.00; Cu 1.08 1.79 -0.55; Ta -0.76 -1.31 1.80; Cu -1.75 1.57 -0.56; Cu 2.33 -0.76 -0.51; Ta -0.72 1.69 1.81; Ta 1.82 0.22 1.81; Cu 0.97 0.12 -2.61; Cu -2.80 -0.77 -0.53; Cu 0.79 -2.86 -0.54; Cu -1.59 0.12 -2.65; N 0.11 0.20 3.25; Cu -1.60 -2.83 -0.50; Cu -0.33 -2.06 -2.63; Cu -0.32 2.31 -2.65; Cu -0.29 3.67 -0.55; Ta -3.27 0.22 1.80; Ta 1.83 -2.72 1.80; Cu 3.40 1.55 -0.58; Cu 2.19 -2.10 -2.59; Ta 1.79 3.11 1.81; Cu 2.22 2.35 -2.66; N -2.42 -1.25 3.26; N 0.12 -2.72 3.26; Cu 3.47 0.12 -2.63; N -2.41 1.66 3.26; N 2.65 -1.25 3.26; Cu -2.84 -2.10 -2.63; Cu -4.10 1.57 -0.49; N 0.12 3.13 3.27; N 2.65 1.67 3.27; Cu -2.85 2.34 -2.63; Cu -0.30 0.87 -4.68; Cu -4.05 0.14 -2.62; Ta 4.31 -1.28 1.78; Cu 4.82 -0.50 -0.58; Ta -0.73 -1.26 4.69; Cu 0.96 -1.32 -4.66; Ta 4.35 1.67 1.78; Ta -0.73 1.66 4.69; Ta 1.80 0.20 4.69; Cu -1.57 -1.32 -4.68; Cu 2.22 0.88 -4.68; Cu -5.28 -0.47 -0.55; Cu -2.83 0.88 -4.70; Cu 0.95 3.07 -4.70; Ta -3.25 0.20 4.69; Ta 1.80 -2.72 4.69; Cu -1.57 3.07 -4.69; Cu -0.30 -3.51 -4.70; Ta 1.80 3.12 4.69; N -4.94 0.20 3.26; Cu 3.47 -1.33 -4.68; N 5.17 0.20 3.25; N 0.12 0.20 6.13; Cu -4.09 -1.32 -4.69; Ta 4.33 -1.26 4.68; Ta 4.33 1.66 4.69; Cu 6.05 0.14 -2.64; N -2.41 -1.26 6.13; N 0.12 -2.72 6.13; Cu 4.75 0.86 -4.69; Cu -0.31 -0.58 -6.74; N -2.41 1.66 6.13; N 2.65 -1.26 6.13; N 0.12 3.12 6.13; N 2.65 1.66 6.13; Cu 0.96 1.61 -6.75; Ta 6.86 0.22 1.79; Cu -1.56 1.61 -6.75; Cu 2.22 -0.57 -6.74; Cu -6.63 0.12 -2.62; Cu -5.35 0.86 -4.67; Cu -2.83 -0.58 -6.74; Cu 0.96 -2.76 -6.74; Cu -1.57 -2.77 -6.75; Ta -0.73 -1.26 7.58; Cu -0.31 3.80 -6.76; Cu 3.48 1.61 -6.75; Ta -0.73 1.66 7.58; Ta 1.80 0.19 7.58; N -4.94 0.20 6.13; N 5.17 0.20 6.13; Cu -4.10 1.61 -6.75; Ta -3.25 0.20 7.58; Ta 1.80 -2.72 7.58; Cu 4.74 -0.58 -6.75; Ta 6.86 0.20 4.69; Ta 1.80 3.12 7.58; Cu -5.36 -0.58 -6.75; Ta 4.33 -1.26 7.58; Cu 0.95 0.16 -8.80; Ta 4.33 1.66 7.58; Cu -1.57 0.17 -8.81; N 0.11 0.19 9.00; Cu -0.30 -2.03 -8.80; Cu -0.30 2.36 -8.81; Cu 2.22 -2.02 -8.80; Cu 2.23 2.35 -8.81; N -2.42 -1.26 9.00; N 0.12 -2.73 9.00; Cu -2.83 -2.02 -8.80; N -2.41 1.65 9.00; N 2.64 -1.26 9.00; Cu 3.48 0.16 -8.81; N 0.11 3.12 9.00; N 2.65 1.65 9.00; Cu -2.83 2.34 -8.81; Cu -4.10 0.16 -8.81; Ta 6.86 0.20 7.58; N -4.94 0.19 9.00; N 5.17 0.19 9.00; Ta -0.74 -1.29 10.47; Ta -0.70 1.65 10.47; Ta 1.79 0.22 10.47; Cu 6.00 0.16 -8.81; Cu -0.32 0.95 -10.86; Ta -3.27 0.22 10.47; Ta 1.83 -2.73 10.47; Cu 0.96 -1.28 -10.87; Cu -6.63 0.17 -8.81; Cu -1.53 -1.29 -10.86; Ta 1.79 3.09 10.47; Cu 2.20 0.88 -10.86; Cu -2.86 0.88 -10.87; Cu 1.00 3.09 -10.87; Ta 4.32 -1.29 10.47; Cu -1.57 3.10 -10.87; Cu -0.33 -3.50 -10.87; Ta 4.36 1.65 10.47; Cu 3.53 -1.29 -10.87; Cu -4.10 -1.28 -10.87; Cu 4.73 0.95 -10.86; Cu -5.38 0.95 -10.86; Ta 6.84 0.21 10.47; Cu -0.22 -0.39 12.79; Cu 0.96 1.65 12.75; Cu -1.74 1.66 12.79; Cu 2.31 -0.69 12.79; Cu 0.79 -2.72 12.79; Cu -2.75 -0.69 12.79; Cu -1.57 -2.73 12.75; Cu -0.22 3.69 12.79; Cu 3.31 1.66 12.79; Cu -4.10 1.65 12.75; Cu 4.84 -0.39 12.79; Cu -5.27 -0.39 12.79"}, "run_times": ["relaxations with the learned potential PET-MAD, which propose the guest's sites, 3 runs (108 to 147 atoms): 130 to 250 s each on 16 vCPUs (AMD EPYC, Intel Xeon).", "r²SCAN relaxation, 4 runs (108 to 109 atoms): 95 to 232 s each on 8 vCPUs (AMD EPYC).", "r²SCAN single point, with a search for lower electronic states, in the DFT code, 11 runs (108 to 148 atoms): 35 to 220 s each on one H200.", "r²SCAN single point, with a search for lower electronic states, in the DFT code, 2 runs (109 to 147 atoms): 36 to 199 s each on one H100.", "PBEsol stresses of the perfect crystal, for its lattice, in the DFT code (1 atoms): 4 s on 16 vCPUs (AMD EPYC).", "PBEsol single point, with a search for lower electronic states, in the DFT code, 5 runs (108 to 148 atoms): 22 to 85 s each on one H200.", "RPBE stresses of the perfect crystal, for its lattice, in the DFT code (1 atoms): 5 s on 16 vCPUs (AMD EPYC).", "RPBE single point, with a search for lower electronic states, in the DFT code, 5 runs (108 to 148 atoms): 25 to 120 s each on one H200.", "RPBE single point, with a search for lower electronic states, in the DFT code (108 atoms): 30 s on one H100.", "r²SCAN relaxation, in which at least one calculation stopped for want of memory, 10 runs: 510 to 1,953 s each on 8 vCPUs (AMD EPYC).", "r²SCAN relaxation, 6 runs (147 to 148 atoms): 336 to 1,963 s each on 16 vCPUs (AMD EPYC, Intel Xeon).", "r²SCAN relaxation, 5 runs (147 to 148 atoms): 17 to 20 s each on one H100.", "r²SCAN relaxation, 7 runs (147 to 148 atoms): 14 to 35 s each on one H200.", "PBEsol single point, with a search for lower electronic states, in the DFT code, 2 runs (147 to 148 atoms): 542 to 1,184 s each on 16 vCPUs (AMD EPYC).", "RPBE single point, with a search for lower electronic states, in the DFT code, 2 runs (147 to 148 atoms): 888 to 1,167 s each on 16 vCPUs (AMD EPYC).", "r²SCAN single point, with a search for lower electronic states, in the DFT code, in which at least one calculation stopped for want of memory (147 atoms): 4,611 s on 16 vCPUs (AMD EPYC).", "r²SCAN single point, with a search for lower electronic states, in the DFT code (148 atoms): 6,054 s on 32 vCPUs (AMD EPYC).", "PBEsol single point, with a search for lower electronic states, in the DFT code (147 atoms): 79 s on one H100."]}